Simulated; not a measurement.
{"formula": "Sc4PdPt2Au", "space_group": "R-3m", "property": "relaxed structure and formation energy", "method": {"name": "r²SCAN", "program": "dft", "known_error": "On alloys and other crystals with few anions or none in our tests, it missed measured formation enthalpies by 0.05 eV per atom and volumes by 1.5% on average. Its competing phases and elements may have used any of our builds. Put on one zero, their energies agreed within 0.13 meV per atom in nine of ten, but about one magnetic run in fifty ended in another state."}, "notes": ["A learned potential took the relaxation's first steps, and DFT finished it. No distortion of lower symmetry was looked for, except any that an order of spins or orbitals brings, so the crystal may be unstable against one.", "The values with spin–orbit coupling rest on a further run, with no atom moved. All the others leave it out.", "The hull is built from a list of measured and predicted phases of these elements, in the same method. Most of those were relaxed by a learned potential and then loosely by DFT, which in a few left the potential's cell as it was.", "In our tests the cohesive energies of 22 transition metals missed by 0.4 eV per atom on average, and a compound carries its elements' errors in proportion.", "The states at the Fermi level are averaged over about 0.1 eV.", "A label such as Sc1 counts that element's sites, in the structure's order.", "The formation energy is relative to hcp Sc (ferromagnetic in r²SCAN, unlike the real metal; the moments lower that metal by about 40 meV per Sc atom), fcc Pd (ferromagnetic in r²SCAN, unlike the real metal; the moments lower that metal by about 10 meV per Pd atom), fcc Pt and fcc Au.", "Our list of phases has no other structure of this formula, so none was compared."], "values": {"formation_energy_eV_per_atom": -1.103, "energy_above_hull_meV_per_atom": 8, "cohesive_energy_eV_per_atom": 5.48, "band_gap_eV": 0.0, "states_at_fermi_level_per_eV_per_atom": 0.55, "unenhanced_sommerfeld_coefficient_mJ_per_K2_per_mol_of_atoms": 1.28, "density_g_per_cm3": 9.98, "volume_Å3_per_atom": 18.16, "magnetic_order": "none", "formation_energy_with_spin_orbit_eV_per_atom": -1.097, "band_gap_with_spin_orbit_eV": 0.0, "states_at_fermi_level_with_spin_orbit_per_eV_per_atom": 0.51, "dimensions_of_bonding": 3, "is_polar": false, "nearest_neighbours_Å": {"Sc–Pt": 2.79, "Sc–Pd": 2.84, "Sc–Au": 2.88}, "neighbours": {"Sc1": "1 Pd at 2.84 Å, 4 Pt (3 at 2.88 and 1 at 2.98 Å), 3 Au at 2.88 Å and 6 Sc (3 at 3.30 and 3 at 3.35 Å)", "Sc2": "4 Pt (1 at 2.79 and 3 at 2.85 Å), 3 Pd at 2.86 Å, 1 Au at 2.90 Å and 6 Sc (3 at 3.29 and 3 at 3.30 Å)", "Pd": "8 Sc (2 at 2.84 and 6 at 2.86 Å) and 6 Pt at 3.27 Å", "Pt": "8 Sc at 2.79 to 2.98 Å, 3 Pd at 3.27 Å and 3 Au at 3.35 Å", "Au": "8 Sc (6 at 2.88 and 2 at 2.90 Å) and 6 Pt at 3.35 Å"}, "lowest_mixture_of_other_formulas": [{"formula": "Sc2PdPt", "space_group": "Fm-3m", "share_of_atoms": 0.5, "formation_energy_eV_per_atom": -1.134, "structure_is_from": "the Materials Project"}, {"formula": "ScPt", "space_group": "Cmcm", "share_of_atoms": 0.25, "formation_energy_eV_per_atom": -1.32, "structure_is_from": "OQMD"}, {"formula": "ScAu", "space_group": "Cmcm", "share_of_atoms": 0.25, "formation_energy_eV_per_atom": -0.86, "structure_is_by_analogy": true}], "energy_above_that_mixture_meV_per_atom": 8}, "structure": {"cell": {"a": 4.676, "c": 23.009}, "sites": [["Sc", "6c", 0, 0, 0.1235], ["Sc", "6c", 0, 0, 0.3741], ["Pd", "3a", 0, 0, 0], ["Pt", "6c", 0, 0, 0.2529], ["Au", "3b", 0, 0, 0.5]], "relaxed_in": "r²SCAN", "before_relaxation": {"source": "a calculated one from the Alexandria database", "space_group": "R-3m", "cell": {"a": 4.697, "c": 23.137}, "sites": [["Sc", "6c", 0, 0, 0.1233], ["Sc", "6c", 0, 0, 0.374], ["Pd", "3a", 0, 0, 0], ["Pt", "6c", 0, 0, 0.2528], ["Au", "3b", 0, 0, 0.5]]}}, "notes_on_the_results": {"notes": ["The ScPt in the mixture lies 15 meV per atom below a measured form, which is in space group Pm-3m (COD 1523662).", "The ScAu in the mixture lies 5 meV per atom below a measured form, which is in space group Pm-3m (COD 1510291).", "No lower state came from starting with parallel spins."]}, "run_times": {"relaxation_and_ground_state": ["The learned potential PET-MAD, first guess at the structure, which DFT may not use (8 atoms): 10 s on 4 vCPUs (Intel Xeon).", "r²SCAN single point, 5 runs (8 atoms): from 8 s (64 k-points, spin-polarised) to 19 s (784 k-points) on 4 vCPUs (AMD EPYC), summing to 66 s.", "r²SCAN relaxation (8 atoms, 256 k-points, 4 steps): 15 s on 4 vCPUs (AMD EPYC).", "r²SCAN single point with band energies (8 atoms, 338 k-points, bands at 154 k-points): 24 s on 4 vCPUs (AMD EPYC).", "r²SCAN single point with density of states (8 atoms, 108 k-points, 864-point k-mesh for the density of states): 10 s on 4 vCPUs (AMD EPYC).", "r²SCAN+SOC single point with density of states (8 atoms, 108 k-points, 864-point k-mesh for the density of states): 14 s on 16 vCPUs (AMD EPYC).", "Together these used 12 vCPU-minutes."]}}